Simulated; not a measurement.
{"formula": "Zr5P2S4", "space_group": "R-3m", "property": "relaxed structure and formation energy", "method": {"name": "r²SCAN+rVV10", "program": "dft", "known_error": "On layered crystals in our tests, it missed measured formation enthalpies by 0.08 eV per atom and volumes by 1.9% on average. Its competing phases and elements may have used any of our builds. Put on one zero, their energies agreed within 0.13 meV per atom in nine of ten, but about one magnetic run in fifty ended in another state."}, "notes": ["A learned potential took the relaxation's first steps, and DFT finished it. No distortion of lower symmetry was looked for, except any that an order of spins or orbitals brings, so the crystal may be unstable against one.", "The hull is built from a list of measured and predicted phases of these elements, in the same method. Most of those were relaxed by a learned potential and then loosely by DFT, which in a few left the potential's cell as it was.", "In our tests the cohesive energies of 22 transition metals missed by 0.4 eV per atom on average, and a compound carries its elements' errors in proportion.", "The states at the Fermi level are averaged over about 0.1 eV.", "A label such as Zr1 counts that element's sites, in the structure's order.", "Our list of phases has no other structure of this formula, so none was compared."], "values": {"formation_energy_eV_per_atom": -1.694, "energy_above_hull_meV_per_atom": 84, "cohesive_energy_eV_per_atom": 6.18, "band_gap_eV": 0.0, "states_at_fermi_level_per_eV_per_atom": 0.29, "unenhanced_sommerfeld_coefficient_mJ_per_K2_per_mol_of_atoms": 0.69, "density_g_per_cm3": 5.04, "volume_Å3_per_atom": 19.34, "magnetic_order": "none", "dimensions_of_bonding": 2, "is_polar": false, "nearest_neighbours_Å": {"Zr–P": 2.55, "Zr–S": 2.56}, "neighbours": {"Zr1": "6 S at 2.66 Å and 2 Zr at 3.42 Å [ZrS₆ octahedron, angles 86 to 94°]", "Zr2": "3 P at 2.55 Å, 3 S at 2.75 Å and 1 Zr at 3.42 Å [ZrP₃S₃ octahedron, angles 82 to 93°]", "Zr3": "3 S at 2.56 Å and 3 P at 2.61 Å [ZrS₃P₃ octahedron]", "P": "6 Zr (3 at 2.55 and 3 at 2.61 Å)", "S1": "3 Zr at 2.56 Å", "S2": "6 Zr (3 at 2.66 and 3 at 2.75 Å)"}, "lowest_mixture_of_other_formulas": [{"formula": "Zr2S3", "space_group": "C2/m", "share_of_atoms": 0.455, "formation_energy_eV_per_atom": -1.889, "structure_is_by_analogy": true}, {"formula": "ZrP", "space_group": "P6_3/mmc", "share_of_atoms": 0.364, "formation_energy_eV_per_atom": -1.574, "structure_is_from": "the Materials Project"}, {"formula": "ZrS", "space_group": "P-6m2", "share_of_atoms": 0.182, "formation_energy_eV_per_atom": -1.906, "structure_is_by_analogy": true}], "energy_above_that_mixture_meV_per_atom": 84}, "structure": {"cell": {"a": 3.619, "c": 56.271}, "sites": [["Zr", "3a", 0, 0, 0], ["Zr", "6c", 0, 0, 0.0608], ["Zr", "6c", 0, 0, 0.4479], ["P", "6c", 0, 0, 0.2466], ["S", "6c", 0, 0, 0.1407], ["S", "6c", 0, 0, 0.3625]], "relaxed_in": "r²SCAN+rVV10", "before_relaxation": {"source": "a guess, made by putting other elements into another crystal's structure, and relaxing or resizing it with learned potentials", "space_group": "R-3m", "cell": {"a": 3.638, "c": 57.715}, "sites": [["Zr", "3a", 0, 0, 0], ["Zr", "6c", 0, 0, 0.0582], ["Zr", "6c", 0, 0, 0.4441], ["P", "6c", 0, 0, 0.2496], ["S", "6c", 0, 0, 0.1364], ["S", "6c", 0, 0, 0.3613]]}}, "notes_on_the_results": {"notes": ["Through its 6 S, Zr1 shares faces with 2 Zr, edges with 6 Zr, and corners with 12 Zr (Zr–S–Zr 134°). Through its 3 P and 3 S, Zr2 shares a face with 1 Zr, edges with 9 Zr, and corners with 9 Zr (Zr–S/P–Zr 134 to 178°). Through its 3 P and 3 S, Zr3 shares edges with 9 Zr, and corners with 3 Zr (Zr–P–Zr 178°).", "The strongest bonds, judged by their lengths, form layers, and the shortest contact between those is S–S at 3.59 Å.", "The formation energy is relative to ω-Zr (lower in r²SCAN+rVV10 than its usual form), black P (measured enthalpies usually start from red P or else from white P, which lies higher) and orthorhombic S₈.", "No lower state came from starting with parallel spins.", "Its electrons could fill whole bands, but these overlap the next by at least 1.00 eV."]}, "run_times": {"relaxation_and_ground_state": ["The learned potential PET-MAD, first guess at the structure, which DFT may not use (11 atoms): 14 s on 4 vCPUs (AMD EPYC).", "r²SCAN+rVV10 single point, 2 runs (11 atoms): 10 s (196 k-points, light settings) and 13 s (49 k-points, spin-polarised) on 4 vCPUs (Intel Xeon).", "r²SCAN+rVV10 single point, 2 runs (11 atoms, 196 k-points, spin-polarised, light settings): 4 to 7 s each on 16 vCPUs (AMD EPYC).", "r²SCAN+rVV10 relaxation, 2 runs (11 atoms): 6 s (484 k-points, 4 steps) and 7 s (200 k-points, 7 steps) on 16 vCPUs (AMD EPYC).", "r²SCAN+rVV10 single point with band energies (11 atoms, 256 k-points, bands at 148 k-points): 10 s on 16 vCPUs (Intel Xeon).", "Together these used 12 vCPU-minutes."]}}